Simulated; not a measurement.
{"film": "amorphous In–Ga–Zn oxide (In:Ga:Zn = 2:3:1)", "defect": "one added H", "method": "Plane-wave PAW DFT in VASP 6.6.1, with the potentials In_d, Ga_d_GW, Zn, O and H, at 450 eV, in a periodic amorphous cell of about 72 metal atoms, made self-consistent at the one k-point (¼, ¼, ¼). Each run begins with a rough one in PBEsol, which in a charged cell gives a BRMIX warning, as it starts from neutral atoms. Every run is a single point at a structure that r²SCAN relaxed in our DFT code, in a cell that a learned potential had quenched. A defect's structure is a minimum from a search about one site. It needn't be the lowest there, nor its charge the stable one. The cell has one defect for about 100 O, and a uniform background cancels any charge. Its O are matched to the perfect film's by the least movement, which also names any vacant site, and a distance from the defect is from the nearest of that site and its H. r²SCAN and LAK are meta-GGAs, and HSE06 is a screened hybrid. A quadrupole coupling, as NMR sees it, is C_Q = eQV_zz/h, where V_zz is the largest principal value in size of the electric field gradient at the nucleus, with the atoms at rest and no spin. η is that tensor's asymmetry, from 0 to 1, and near 1 the sign of C_Q means little. Q is 2.85783 for ²H, −25.58 for ¹⁷O, 772 for ¹¹⁵In, 107 for ⁷¹Ga and 122 for ⁶⁷Zn, in mb (Pyykkö, Mol. Phys. 116, 1328, 2018), the last good to 8%. The cores are frozen, so their polarisation is left out. The atoms described are any H, any hydroxyl's O, the nearest metal to any H on metal and, where electrons are trapped, the nearby metal or pair of metals whose spheres gain most s electrons in r²SCAN. Beside an H, those must also match the metals that hold the electrons in our DFT code. If that leaves no O or no metal, the most changed one is added, which is that within 4 Å whose 1s level the defect moves most, up or down. In, Ga and Zn count as bonded to O within 2.65, 2.35 and 2.5 Å, and to H within 2.45, 2.2 and 2.25, and H to O within 1.3.", "film's_making": "The film is modelled by 8 cubic, periodic and stoichiometric cells of 174 atoms, with no surface and no hydrogen of their own. A learned potential cooled each from a melt, at 10 K/ps from 1,900 to 700 K, at no pressure. r²SCAN relaxed the cells to zero pressure, though a cube keeps a shear stress of about 1 GPa, and aged them: it put a vacancy (neutral, and +2) or a proton at each O, or a hydride beside each metal atom, relaxed, undid that and relaxed again, and kept any form that was over 0.04 eV lower with no O–O or metal–metal bond. A wider search can still find lower ones. A sputtered or ALD film isn't made so, and its structure may differ.", "known_errors": "Against PySCF's r²SCAN with all electrons in 11 small molecules, the gradients at In, Ga and Zn were on average 10 to 12% too small with the usual potentials, and 2 to 4% with semicore ones, which free the next s and p shells. With either they were about 4% too small at O, and 3% too large at H. In four cells of amorphous InGaZnO₄, semicore potentials raised In's by 10%, Ga's by 9% and Zn's by 4%. No value here is corrected for that. In five defects' cells with the usual potentials, a cutoff of 600 eV or four k-points moved an element's in r²SCAN by under 1% on average. No larger cell was tried, and no second code has repeated a film.", "lab_check": "Against seven measured couplings of Zn, Ga and O in crystalline oxides and hydroxides, r²SCAN's median miss was 20%, which misses our bar of 15%, LAK's 20% and HSE06's 18%. r²SCAN's were 20 to 26% too small at three Ga, 43% at the one Zn, and up to 17% too large at three O. With semicore potentials, which we tried afterwards, its median miss was 18%. We found none at In or H, or in a film.", "series": "Quadrupole couplings: added H atoms in amorphous In–Ga–Zn oxide (In:Ga:Zn = 2:3:1)", "cell": {"name": "cell 1, site 82", "atoms_with_no_defect": "In24 Ga36 Zn12 O102", "side_Å": 13.03, "film's_density_g/cm³": 5.81}, "charge": "−1", "hydrogen_is": "H on metal", "atoms_within_4_Å_of_the_defect_or_described_below,_by_their_numbers_in_this_cell,_xyz_in_Å": "H 174: 0.00 0.00 0.00; Ga 30: -1.49 0.01 0.54; In 12: 1.17 0.10 -1.81; O 74: 1.49 -1.58 1.13; O 96: 1.62 1.90 -0.74; O 82: -2.56 -0.60 -0.82; O 91: -1.54 -1.31 1.90; O 89: -2.00 1.66 1.09; O 102: -0.67 -0.34 -2.72; Ga 26: 0.19 -1.71 2.45; Zn 63: -1.46 -1.92 -1.85; O 158: 1.65 -1.94 -1.76; Ga 45: 0.84 3.19 0.31; O 164: 0.70 -0.06 3.33; O 131: 0.65 2.69 2.06; O 90: -1.46 2.37 -2.09; In 17: 1.28 -3.25 -0.16; Ga 44: 1.71 1.41 2.83; O 106: -0.77 -3.48 -0.75; O 115: 3.14 0.80 1.83; Ga 51: 3.18 -1.07 1.69; O 127: 3.55 0.28 -1.62; In 23: -2.64 0.83 -2.80", "about_this_form": ["This form came from a search for H on metal, which usually isn't the lowest at this charge: in r²SCAN a hydroxyl beside a metal–metal bond is often lower.", "The film doesn't go back once this defect is undone, so its changes include a lasting rearrangement."], "nuclei": [{"nucleus": "²H of atom 174", "is": "an H on metal", "neighbours_(and_how_many_O_each_metal_has)": "Ga at 1.59 Å (3 O), In at 2.16 Å (5 O); nearest O at 2.45 and 2.60 Å", "C_Q_MHz": {"r²SCAN": 0.081, "LAK": 0.084, "HSE06": 0.083}, "η": {"r²SCAN": 0.08, "LAK": 0.08, "HSE06": 0.08}}, {"nucleus": "¹⁷O of atom 102", "is": "the most changed O within 4 Å", "neighbours_(and_how_many_O_each_metal_has)": "Zn at 1.97 Å (4 O), In at 2.10 Å (5 O), In at 2.29 Å (7 O), In at 2.34 Å (6 O)", "from_the_defect_Å": 2.83, "in_the_perfect_film": "Ga at 1.84 Å (4 O), Zn at 2.02 Å (4 O), In at 2.04 Å (5 O)", "moved_from_there_Å": 1.95, "in_the_perfect_film_in_r²SCAN": {"C_Q_MHz": 5.23, "η": 0.45}, "C_Q_MHz": {"r²SCAN": 3.84, "LAK": 3.61, "HSE06": 3.97}, "η": {"r²SCAN": 0.24, "LAK": 0.22, "HSE06": 0.27}}, {"nucleus": "⁷¹Ga of atom 30", "is": "the nearest metal to an H on metal", "neighbours": "O at 1.81, 1.83 and 1.90 Å; H at 1.59 Å; nearest metal Ga at 3.07 Å", "from_the_defect_Å": 1.59, "in_the_perfect_film": "O at 1.80, 1.84, 1.86 and 1.90 Å; nearest metal Zn at 2.79 Å", "moved_from_there_Å": 0.22, "in_the_perfect_film_in_r²SCAN": {"C_Q_MHz": -19.4, "η": 0.55}, "C_Q_MHz": {"r²SCAN": 12.3, "LAK": 12.3, "HSE06": 12.6}, "η": {"r²SCAN": 0.36, "LAK": 0.35, "HSE06": 0.39}}], "other_atoms_within_4_Å": {"columns": "the atom (and its neighbours), its distance from the defect in Å, C_Q in MHz in the perfect film in r²SCAN, the same here in r²SCAN, LAK and HSE06, and η here in r²SCAN", "rows": ["In 12 (5 O and 1 H, was 5 O) 2.16 260 192 190 203 0.72", "O 74 (InGa2) 2.45 4.63 4.81 4.53 4.98 0.52", "O 96 (InGa2) 2.60 5.38 5.65 5.25 5.88 0.40", "O 82 (In2GaZn) 2.75 -1.27 -2.43 -2.28 -2.59 0.94", "O 91 (InGa2) 2.77 5.04 4.77 4.41 5.03 0.35", "O 89 (InGaZn) 2.82 5.14 5.21 4.86 5.43 0.43", "Ga 26 (5 O) 2.99 9.6 11.3 11.6 11.9 0.51", "Zn 63 (4 O) 3.04 30.3 22.8 23.2 23.1 0.60", "O 158 (In3) 3.10 5.57 6.21 5.80 6.49 0.24", "Ga 45 (4 O) 3.31 13.1 13.2 13.3 13.8 0.31", "O 164 (Ga3) 3.40 5.80 5.63 5.24 5.84 0.21", "O 131 (InGa2Zn) 3.45 4.16 4.17 3.88 4.37 0.70", "O 90 (In3) 3.48 -4.41 4.23 3.93 4.43 0.96", "In 17 (5 O) 3.50 155 157 156 167 0.83", "Ga 44 (4 O) 3.59 -7.5 -7.6 -7.6 -7.9 0.19", "O 106 (In2Zn2) 3.64 -1.96 -1.45 -1.34 -1.57 0.94", "O 115 (Ga3) 3.72 5.43 5.43 5.04 5.65 0.11", "Ga 51 (4 O) 3.76 -13.9 -12.5 -12.4 -13.0 0.66", "O 127 (InGa2) 3.91 4.68 4.82 4.37 5.06 0.73", "In 23 (7 O, was 6 O) 3.94 -273 -298 -297 -313 0.41"]}, "run_times": ["r²SCAN ground state, with core levels and field gradients, in VASP, 2 runs (174 to 175 atoms): 530 to 586 s each on 16 vCPUs (AMD EPYC, Intel Xeon).", "LAK ground state, with core levels and field gradients, in VASP (175 atoms): 862 s on 16 vCPUs (AMD EPYC).", "HSE06 ground state, with core levels and field gradients, in VASP (175 atoms): 3,119 s on 16 vCPUs (Intel Xeon)."]}